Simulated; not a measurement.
{"material": "amorphous C₄₉H₂₄Si₁₇N₁₀ at 1.893 g/cm³", "family": "covalent amorphous films", "design": {"base": "C", "second": "N", "second_percent": 10, "third": "Si", "third_percent": 17, "fourth": "H", "fourth_percent": 24, "packing": 70}, "nominal_atomic_percent": {"C": 49.0, "H": 24.0, "N": 10.0, "Si": 17.0}, "method": "One cell of this glass, which learned potentials quenched from the melt and DFT then relaxed. One cell's values scatter about the glass's. Springs hindered gas molecules from forming while it was hot, and where there is Si they also hinder any O from bonding to C or H. The density is an input. So fast a quench leaves far more dangling bonds than a real film has, and the composition may really crystallise or unmix. VASP then calculated the cells in r²SCAN+rVV10 at one k-point, without spin. A cell counts as relaxed if no force is over 0.15 eV/Å. A learned potential proposes how the ions follow a strain or a field, and directions in which it slides are pinned. That can leave one cell's modulus a fifth too high. The moduli are Voigt's averages, an upper bound. Neighbours are counted within 0.4 Å of the sum of their covalent radii but not across four-membered rings, and their means are over the atoms other than hydrogen. The mean bond length averages each kind of bond's median, and leaves out bonds to hydrogen. The formation energy is from the elements' crystals and molecules, whose runs had their own cutoff and k-meshes, with no correction. The electrons' responses are plain r²SCAN's. The spectrum is of independent electrons on a finer mesh, with the empty bands raised by HSE06's shift. The index is at 633 nm, from ε∞ in a finite field, with that spectrum's dispersion. A defect's absorption can pull a cell's index below √ε∞.", "check_against_measurements": {"summary": "Against measurements on deposited films, at their measured densities, this method's mean error, and its root-mean-square error in a change, were: Young's modulus 15% high and 31% (9 cases, and 4 with no value); index 31% high and 76% (10 cases, and 7 with no value); dielectric constant κ 4% low and 23% (13 cases, and 1 with no value). Over amorphous materials of all sorts, they were 1% high and 2% for 50 bond lengths, and 1% high and 13% for 53 coordination numbers. The index did no better than predicting no change. No formation energy or thermal conductivity was compared.", "properties": {"Young's modulus": {"bar": "missed, with an error in a change of 31%, against a bar of 22% and 143% for predicting no change", "least_change_taken_as_resolved": "37%"}, "dielectric constant κ": {"bar": "missed, with an error in a change of 23%, against a bar of 15% and 40% for predicting no change", "least_change_taken_as_resolved": "27%"}, "mean bond length": {"bar": "missed, with an error in a change of 2.7% among films, against a bar of 2% and 22% for predicting no change", "least_change_taken_as_resolved": "4%"}, "mean coordination number": {"bar": "missed, with an error in a change of 13% (15% among films), against a bar of 10% and 69% for predicting no change", "least_change_taken_as_resolved": "17%"}}, "failed": {"refractive index": "an error in a change of 76%, against a bar of 3.5% and 18% for predicting no change"}}, "atoms_in_the_cell": {"C": 60, "H": 30, "N": 12, "Si": 21}, "density_g_per_cm3": 1.893, "youngs_modulus_gpa": 100.281, "mean_coordination": 3.312, "mean_bond_length_angstrom": 1.66, "formation_energy_ev_per_atom": 0.034, "pressure_gpa": -1.728, "bulk_modulus_gpa": 58.138, "shear_modulus_gpa": 41.352, "hse06_gap_between_levels_at_gamma_ev": 1.007, "failures": ["It gave no response to a field. Its ε∞ was very uneven or far too large, as a level in the gap can make it, and is left out."], "structure_from_the_learned_potential": {"cubic_cell_side_angstrom": 10.979, "positions_angstrom": {"C": [[1.055, 10.673, 9.387], [8.082, 10.24, 3.625], [0.819, 6.895, 8.062], [7.188, 2.581, 1.588], [1.716, 0.923, 9.125], [9.314, 0.919, 9.107], [3.95, 10.773, 6.334], [4.178, 6.25, 4.546], [0.269, 9.824, 2.816], [5.915, 2.369, 9.892], [4.49, 1.095, 5.954], [3.547, 8.406, 5.901], [5.486, 6.158, 9.784], [2.033, 3.286, 9.444], [4.908, 7.939, 1.126], [7.51, 9.068, 6.206], [8.706, 3.135, 5.93], [2.63, 8.328, 7.001], [3.507, 2.107, 7.942], [5.417, 2.595, 3.954], [4.016, 4.48, 8.85], [5.07, 1.252, 4.628], [2.478, 3.067, 2.0], [3.224, 3.265, 8.713], [8.604, 2.151, 4.652], [1.272, 2.157, 9.686], [3.099, 10.693, 7.485], [7.517, 10.528, 6.544], [4.365, 2.153, 6.826], [5.187, 4.716, 9.527], [7.133, 5.986, 6.331], [6.027, 3.705, 10.179], [8.48, 10.823, 2.45], [3.147, 4.032, 1.375], [9.377, 2.286, 9.392], [6.377, 10.938, 9.931], [0.186, 1.397, 5.789], [5.175, 9.246, 0.997], [10.099, 0.353, 6.16], [1.504, 9.453, 8.923], [8.788, 3.25, 8.472], [9.97, 8.216, 4.397], [6.497, 1.204, 10.514], [9.652, 7.339, 5.527], [4.207, 9.615, 5.567], [8.181, 2.568, 7.245], [2.797, 0.906, 8.207], [5.098, 7.113, 8.917], [10.74, 9.042, 3.727], [2.459, 9.457, 7.845], [9.614, 6.0, 4.976], [5.087, 9.704, 4.35], [5.283, 0.128, 3.891], [1.824, 7.146, 7.166], [7.233, 1.251, 0.832], [4.694, 3.876, 4.357], [7.654, 0.023, 1.278], [3.822, 7.266, 5.12], [8.437, 6.759, 8.612], [4.944, 5.183, 4.029]], "H": [[4.638, 6.879, 7.965], [3.962, 7.575, 1.525], [0.371, 5.907, 7.978], [4.647, 9.109, 3.543], [1.148, 6.254, 3.731], [0.478, 2.014, 6.644], [1.334, 9.761, 2.593], [5.31, 2.106, 9.039], [6.511, 10.963, 6.535], [6.273, 6.281, 5.731], [5.037, 2.409, 2.941], [6.697, 5.524, 7.22], [4.452, 10.008, 1.285], [7.345, 6.788, 8.751], [5.659, 0.239, 2.88], [2.649, 4.907, 0.963], [7.085, 2.631, 7.272], [5.844, 10.834, 8.993], [10.515, 10.355, 6.43], [3.436, 5.376, 8.651], [6.083, 2.704, 1.578], [1.094, 0.896, 5.449], [4.857, 3.094, 6.613], [5.246, 8.167, 9.125], [4.222, 4.021, 1.239], [1.755, 4.224, 9.914], [3.027, 2.222, 2.409], [9.773, 3.299, 6.161], [3.775, 3.714, 4.915], [2.042, 6.365, 6.442]], "N": [[7.507, 8.051, 0.069], [0.182, 3.849, 3.78], [7.579, 4.521, 3.777], [9.932, 9.045, 9.818], [10.872, 3.772, 0.829], [10.504, 6.768, 10.627], [9.894, 5.993, 2.282], [8.626, 4.914, 10.819], [10.491, 0.743, 0.48], [0.019, 1.64, 2.852], [6.55, 5.52, 1.445], [7.263, 7.309, 3.543]], "Si": [[0.666, 3.122, 2.267], [10.32, 10.712, 10.041], [8.715, 0.715, 7.434], [6.825, 9.684, 0.243], [0.36, 7.997, 9.444], [8.222, 4.855, 5.352], [10.459, 2.331, 4.321], [6.523, 5.717, 3.155], [7.318, 2.843, 3.49], [8.22, 7.48, 6.82], [6.206, 6.856, 0.399], [8.977, 6.972, 3.389], [10.692, 2.353, 10.727], [8.684, 4.935, 9.091], [8.591, 0.282, 5.064], [7.214, 4.173, 0.551], [10.866, 5.494, 3.716], [8.981, 7.672, 10.175], [6.953, 8.915, 4.408], [10.096, 5.388, 0.659], [10.305, 0.305, 2.102]]}}, "structure_relaxed_by_dft": {"cubic_cell_side_angstrom": 10.979, "positions_angstrom": {"C": [[1.065, 10.681, 9.426], [8.074, 10.231, 3.645], [0.819, 6.893, 8.059], [7.191, 2.556, 1.58], [1.71, 0.937, 9.139], [9.317, 0.941, 9.104], [3.939, 10.791, 6.347], [4.218, 6.253, 4.599], [0.213, 9.722, 2.642], [5.92, 2.335, 9.852], [4.486, 1.111, 5.96], [3.555, 8.417, 5.939], [5.51, 6.138, 9.747], [2.0, 3.309, 9.432], [4.871, 7.925, 1.098], [7.482, 9.032, 6.208], [8.71, 3.138, 5.933], [2.66, 8.336, 7.052], [3.502, 2.125, 7.95], [5.418, 2.614, 3.966], [3.994, 4.489, 8.87], [5.055, 1.266, 4.627], [2.491, 3.093, 2.034], [3.202, 3.286, 8.707], [8.619, 2.153, 4.668], [1.255, 2.176, 9.695], [3.103, 10.706, 7.509], [7.526, 10.533, 6.511], [4.377, 2.168, 6.839], [5.208, 4.7, 9.495], [7.161, 6.008, 6.32], [6.025, 3.67, 10.154], [8.468, 10.846, 2.477], [3.147, 4.051, 1.378], [9.346, 2.305, 9.406], [6.319, 10.897, 9.957], [0.215, 1.412, 5.832], [5.153, 9.235, 1.031], [10.13, 0.345, 6.175], [1.519, 9.458, 8.966], [8.74, 3.262, 8.495], [10.011, 8.213, 4.371], [6.48, 1.168, 10.505], [9.709, 7.362, 5.576], [4.191, 9.636, 5.575], [8.157, 2.575, 7.251], [2.791, 0.924, 8.223], [5.152, 7.076, 8.846], [10.748, 9.01, 3.653], [2.483, 9.466, 7.888], [9.645, 6.031, 4.982], [5.033, 9.724, 4.344], [5.236, 0.139, 3.883], [1.861, 7.136, 7.211], [7.226, 1.225, 0.826], [4.695, 3.882, 4.372], [7.67, 0.006, 1.282], [3.851, 7.269, 5.175], [8.45, 6.773, 8.615], [4.958, 5.193, 4.041]], "H": [[4.755, 6.821, 7.867], [3.906, 7.552, 1.453], [0.339, 5.919, 7.939], [4.579, 9.12, 3.547], [1.194, 6.257, 3.71], [0.488, 2.032, 6.696], [1.071, 9.363, 2.069], [5.363, 2.057, 8.971], [6.512, 10.942, 6.583], [6.316, 6.335, 5.716], [5.042, 2.455, 2.945], [6.709, 5.538, 7.199], [4.434, 10.008, 1.308], [7.353, 6.75, 8.745], [5.613, 0.249, 2.868], [2.623, 4.869, 0.885], [7.058, 2.662, 7.262], [5.768, 10.77, 9.029], [10.548, 10.347, 6.462], [3.398, 5.394, 8.753], [6.086, 2.694, 1.566], [1.141, 0.936, 5.483], [4.857, 3.115, 6.619], [5.27, 8.142, 9.037], [4.231, 4.088, 1.295], [1.711, 4.255, 9.884], [3.056, 2.293, 2.517], [9.776, 3.303, 6.188], [3.781, 3.728, 4.947], [2.112, 6.351, 6.495]], "N": [[7.492, 8.036, 0.089], [0.171, 3.861, 3.796], [7.606, 4.533, 3.754], [9.92, 9.069, 9.832], [10.867, 3.776, 0.854], [10.5, 6.794, 10.629], [9.899, 6.001, 2.287], [8.628, 4.92, 10.815], [10.477, 0.764, 0.498], [0.044, 1.632, 2.891], [6.52, 5.497, 1.43], [7.261, 7.309, 3.517]], "Si": [[0.672, 3.117, 2.291], [10.312, 10.739, 10.056], [8.715, 0.72, 7.435], [6.808, 9.662, 0.28], [0.352, 8.003, 9.453], [8.248, 4.866, 5.343], [10.472, 2.333, 4.357], [6.531, 5.719, 3.141], [7.338, 2.838, 3.49], [8.247, 7.492, 6.838], [6.186, 6.841, 0.385], [8.985, 6.982, 3.398], [10.675, 2.375, 10.73], [8.754, 4.956, 9.078], [8.617, 0.265, 5.071], [7.219, 4.156, 0.537], [10.893, 5.516, 3.713], [8.962, 7.688, 10.177], [6.917, 8.921, 4.405], [10.093, 5.4, 0.667], [10.314, 0.316, 2.125]]}}, "run_times": ["melt and quenches on learned NEPs in LAMMPS, and an anneal on PET-MAD-S 1.6, 6 runs (118 to 123 atoms): 3,474 to 4,091 s each on 4 vCPUs (Intel Xeon).", "r²SCAN+rVV10 relaxation in VASP, 6 runs (118 to 123 atoms): 332 to 1,405 s each on 16 vCPUs (AMD EPYC, Intel Xeon).", "r²SCAN response to a field in VASP, with no result, 2 runs: 61 to 2,512 s each on 16 vCPUs (Intel Xeon).", "r²SCAN+rVV10 elastic constants in VASP, 6 runs (118 to 123 atoms): 622 to 1,808 s each on 16 vCPUs (AMD EPYC, Intel Xeon).", "HSE06 levels in VASP, 4 runs (118 to 123 atoms): 83 to 126 s each on 16 vCPUs (AMD EPYC, Intel Xeon).", "r²SCAN optical spectrum in VASP, 4 runs (118 to 123 atoms): 294 to 738 s each on 16 vCPUs (Intel Xeon).", "r²SCAN response to a field in VASP, 2 runs (118 to 123 atoms): 1,081 to 1,353 s each on 16 vCPUs (Intel Xeon).", "r²SCAN+rVV10 force constants in VASP, 2 runs (118 to 123 atoms): 641 to 894 s each on 16 vCPUs (AMD EPYC).", "a step, with no result: 10,298 s on 16 vCPUs (AMD EPYC)."]}